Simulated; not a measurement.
{"formula": "BaAu10Bi", "space_group": "Pmmm", "property": "Mössbauer parameters", "of": {"nucleus": "197Au"}, "method": {"name": "r²SCAN", "program": "dft", "known_error": "Those of linear gold(I) were 11 to 38% too small, and those of square-planar gold(III) up to 1.9 mm/s off, most of all where the measured one is near zero."}, "notes": ["Spin–orbit coupling is left out, which can move the gradients at and beside Au and Bi. In our tests it moved some heavy elements' by next to nothing, and Bi's in Bi₂Se₃ by over half.", "Where the asymmetry is near 1, the signs and Vzz's axis say little."], "structure": {"cell": {"a": 4.586, "b": 5.698, "c": 9.861}, "sites": [["Ba", "1a", 0, 0, 0], ["Au", "1d", 0.5, 0, 0.5], ["Au", "1f", 0.5, 0.5, 0], ["Au", "2q", 0, 0, 0.3426], ["Au", "2r", 0, 0.5, 0.1829], ["Au", "4v", 0.5, 0.2469, 0.2481], ["Bi", "1g", 0, 0.5, 0.5]], "relaxed_in": "r²SCAN", "starting_structure": "a calculated one from the Alexandria database"}, "values": {"sites": {"Au1": {"isomer_shift_mm_per_s": null, "quadrupole_splitting_mm_per_s": 1.94, "Vzz_1e21_V_per_m2": 16.8, "asymmetry": 0.75, "Vzz_axis": "along b"}, "Au2": {"isomer_shift_mm_per_s": null, "quadrupole_splitting_mm_per_s": -3.21, "Vzz_1e21_V_per_m2": -27.1, "asymmetry": 0.86, "Vzz_axis": "along c"}, "Au3": {"isomer_shift_mm_per_s": null, "quadrupole_splitting_mm_per_s": -2.46, "Vzz_1e21_V_per_m2": -22.9, "asymmetry": 0.26, "Vzz_axis": "along a"}, "Au4": {"isomer_shift_mm_per_s": null, "quadrupole_splitting_mm_per_s": -2.65, "Vzz_1e21_V_per_m2": -25.0, "asymmetry": 0.1, "Vzz_axis": "along a"}, "Au5": {"isomer_shift_mm_per_s": null, "quadrupole_splitting_mm_per_s": 2.55, "Vzz_1e21_V_per_m2": 21.2, "asymmetry": 0.92, "Vzz_axis": "at 88° to its shortest bond (to Au)"}}}, "ground_state": {"method": "r²SCAN", "program": "dft", "energy_above_hull_meV_per_atom": 28, "magnetic_order": "none"}, "notes_on_the_results": {"notes": ["The parameters are for atoms at rest. Velocities are for the γ ray of 77.3 keV. The splitting has the sign of eQVzz, for the ground level's tabulated quadrupole moment Q of +547 mb (Stone, IAEA, INDC(NDS)-0833, 2021). A site's number counts its element's sites in the structure's order.", "At Au1 the isomer shift comes out as +0.04 mm/s.", "At Au2 the isomer shift comes out as +1.19 mm/s.", "At Au3 the isomer shift comes out as +0.74 mm/s.", "At Au4 the isomer shift comes out as +1.57 mm/s.", "At Au5 the isomer shift comes out as +0.78 mm/s.", "By Löwdin's projections in the DFT code, Au2's d orbitals hold 9.74 electrons, and dxy + dx²−y² − (dxz + dyz)/2 − dz² is +0.03, with z along the axis of Vzz; Au3's d orbitals hold 9.75 electrons, and dxy + dx²−y² − (dxz + dyz)/2 − dz² is +0.02, with z along the axis of Vzz; Au4's d orbitals hold 9.73 electrons, and dxy + dx²−y² − (dxz + dyz)/2 − dz² is +0.02, with z along the axis of Vzz. These counts move charge from anions to cations, so they compare only between sites with like neighbours, and to about 0.03 electron. A positive imbalance makes Vzz more positive, but uneven p orbitals, which aren't counted, often outweigh it.", "The isomer shift is against a source in Pt, from the density at the nucleus by a straight line that is fitted to the measured shifts of 12 sites. It misses those by nearly a fifth of their range, so the shift isn't given as a value.", "The remaining notes are on the crystal's structure and ground state.", "Spin–orbit coupling takes the ground state's density of states at the Fermi level from 0.32 to 0.42 per eV per atom."]}, "run_times": {"this_property": ["r²SCAN single point with electric field gradients (12 atoms, 770 k-points): 5.3 min on 4 vCPUs (Intel Xeon).", "r²SCAN single point with electric field gradients on a coarser k-mesh as a check (12 atoms, 336 k-points): 87 s on 4 vCPUs (Intel Xeon).", "r²SCAN single point (12 atoms, 336 k-points): 59 s on 4 vCPUs (AMD EPYC).", "Together these used 31 vCPU-minutes."]}}